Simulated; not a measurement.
{"formula": "Ca3Au2Ga7", "space_group": "R-3m", "property": "Mössbauer parameters", "of": {"nucleus": "197Au"}, "method": {"name": "r²SCAN", "program": "dft", "known_error": "Those of linear gold(I) were 11 to 38% too small, and those of square-planar gold(III) up to 1.9 mm/s off, most of all where the measured one is near zero."}, "notes": ["Spin–orbit coupling is left out, which can move the gradients at and beside Au. In our tests it moved some heavy elements' by next to nothing, and Bi's in Bi₂Se₃ by over half.", "The line was fitted to shifts from −1.47 to +2.45 mm/s, so one outside that range may be further off."], "values": {"sites": {"Au": {"isomer_shift_mm_per_s": null, "quadrupole_splitting_mm_per_s": -0.95, "Vzz_1e21_V_per_m2": -8.97, "asymmetry": 0, "Vzz_axis": "along c"}}}, "structure": {"cell": {"a": 5.558, "c": 26.436}, "sites": [["Ca", "3a", 0, 0, 0], ["Ca", "6c", 0, 0, 0.1433], ["Au", "6c", 0, 0, 0.338], ["Ga", "3b", 0, 0, 0.5], ["Ga", "18h", 0.1607, 0.8393, 0.2504]], "relaxed_in": "r²SCAN", "starting_structure": "a calculated one from the Alexandria database"}, "ground_state": {"method": "r²SCAN", "program": "dft", "energy_above_hull_meV_per_atom": 106, "magnetic_order": "none"}, "notes_on_the_results": {"notes": ["The parameters are for atoms at rest. Velocities are for the γ ray of 77.3 keV. The splitting has the sign of eQVzz, for the ground level's tabulated quadrupole moment Q of +547 mb (Stone, IAEA, INDC(NDS)-0833, 2021).", "At Au the isomer shift comes out as +2.99 mm/s.", "By Löwdin's projections in the DFT code, Au's d orbitals hold 9.60 electrons, and dxy + dx²−y² − (dxz + dyz)/2 − dz² is +0.09, with z along the axis of Vzz. These counts move charge from anions to cations, so they compare only between sites with like neighbours, and to about 0.03 electron. A positive imbalance makes Vzz more positive, but uneven p orbitals, which aren't counted, often outweigh it.", "The isomer shift is against a source in Pt, from the density at the nucleus by a straight line that is fitted to the measured shifts of 12 sites. It misses those by nearly a fifth of their range, so the shift isn't given as a value."]}, "run_times": {"this_property": ["r²SCAN single point with electric field gradients (12 atoms, 864 k-points): 44 s on 4 vCPUs (Intel Xeon).", "r²SCAN single point with electric field gradients on a coarser k-mesh as a check (12 atoms, 392 k-points): 51 s on 4 vCPUs (Intel Xeon).", "r²SCAN single point (12 atoms, 392 k-points): 74 s on 4 vCPUs (Intel Xeon).", "Together these used 11 vCPU-minutes."]}}